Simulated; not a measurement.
{"formula": "Mn2Pd5Pt2", "space_group": "P-1", "property": "altermagnetism and spin splitting", "method": {"name": "r²SCAN", "program": "dft", "known_error": "Its classing of a given order agreed with a second analysis for all 137 antiferromagnets in our tests, so it is as sure as the calculated order and structure."}, "notes": ["In the calculated order, spins are opposed in all of the Mn–Mn pairs at 2.80 Å and in none at 2.89 Å. The real crystal's pattern can be another.", "The values leave out spin–orbit coupling.", "The remaining notes are on the crystal's structure and ground state.", "r²SCAN can give a metal moments that are too large, or that the real one lacks, and can choose the wrong order."], "structure": {"cell": {"a": 4.771, "b": 4.823, "c": 6.137, "alpha": 83.43, "beta": 75.33, "gamma": 80.13}, "sites": [["Mn", "2i", 0.1238, 0.215, 0.5588], ["Pd", "1a", 0, 0, 0], ["Pd", "2i", 0.2228, 0.4489, 0.1154], ["Pd", "2i", 0.4392, 0.8942, 0.2265], ["Pt", "2i", 0.3202, 0.6658, 0.6615]], "relaxed_in": "r²SCAN", "starting_structure": "a calculated one from the Alexandria database"}, "values": {"is_altermagnet": false, "largest_spin_moment_within_a_sphere_μB": 4.08}, "ground_state": {"method": "r²SCAN", "program": "dft", "energy_above_hull_meV_per_atom": 30, "magnetic_order": "antiferromagnetic"}, "notes_on_the_results": {"notes": ["It isn't an altermagnet, since a translation takes one spin's atoms to the other's, which makes the two spins' bands the same at every k-point. None of the orders that were searched is one."]}}